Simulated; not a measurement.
{"formula": "Ag3VO4", "space_group": "C2/c", "property": "Seebeck coefficient against doping and temperature", "of": {"carriers": "holes"}, "method": {"name": "Boltzmann equation at a constant relaxation time, on HSE06's bands with spin–orbit coupling, as our own script fitted them to its levels and r²SCAN's", "program": "The DFT code and BoltzTraP2 26.3.1", "known_error": "In our only tests with gaps over 1 eV in r²SCAN, on three oxides and TiCoSb, whose gaps reach 2.2 eV, it fell short of all 14 measured coefficients, typically by a third. Our checks add no k-points between the lines that a note describes, so a value can occasionally be off by several times what they show, above all where many bands cross near an edge, as in a supercell."}, "notes": ["Each mass is that of one parabolic band with as many holes and the same conductivity or Seebeck coefficient.", "The values without an axis are for grains of all orientations side by side. In so low a symmetry the axes are the conductivity's principal ones, which are found anew at each doping and temperature.", "While one sign of carrier conducts, the coefficient depends on how the relaxation time changes with energy, and not on its length. The second set of values has scattering in proportion to the density of states, which in doped crystals missed measurements by more, nearly always falling short, and sometimes had the wrong sign.", "The highest power factor is sought among the dopings of 10¹⁷ to 10²¹ per cm³ that give the coefficient the carriers' own sign, and leave the Fermi level within 0.5 eV of the gap.", "Doping only moves the Fermi level in the static crystal's bands, which is crude at 10²¹ per cm³. Phonon drag and polarons are left out, and whether the crystal can be so doped or so heated isn't calculated.", "The remaining notes are on the crystal's structure and ground state.", "r²SCAN puts Cu's and Ag's filled d levels too high, so such a compound's gap is typically 0.8 to 1.5 eV too narrow, and can close."], "structure": {"cell": {"a": 10.083, "b": 4.986, "c": 10.202, "beta": 115.64}, "sites": [["Ag", "4a", 0, 0, 0], ["Ag", "8f", 0.2378, 0.4528, 0.0945], ["V", "4e", 0, 0.5358, 0.25], ["O", "8f", 0.0931, 0.3329, 0.3979], ["O", "8f", 0.1207, 0.2653, 0.7127]], "relaxed_in": "r²SCAN", "starting_structure": "a measured one from the Crystallography Open Database"}, "values": {"net_doping_per_cm3": [1e+18, 1e+19, 1e+20, 1e+21], "seebeck_coefficient_microvolt_per_K": {"300 K": [606, 408, 219, 75], "600 K": [698, 500, 304, 124], "900 K": [742, 544, 346, 155]}, "seebeck_coefficient_with_scattering_by_density_of_states_microvolt_per_K": {"300 K": [545, 348, 162, 43], "600 K": [640, 442, 248, 84], "900 K": [693, 495, 298, 116]}, "seebeck_coefficient_by_axis_microvolt_per_K": {"best conducting": {"300 K": [610, 413, 224, 79], "600 K": [704, 506, 310, 127], "900 K": [745, 546, 349, 155]}, "second": {"300 K": [604, 406, 217, 69], "600 K": [693, 495, 299, 119], "900 K": [740, 541, 344, 155]}, "third": {"300 K": [587, 389, 199, 55], "600 K": [676, 478, 282, 113], "900 K": [732, 534, 338, 158]}}, "conductivity_over_relaxation_time_1e18_per_ohm_m_s": {"300 K": [0.021, 0.21, 2.1, 17], "600 K": [0.018, 0.18, 1.8, 15], "900 K": [0.015, 0.15, 1.5, 13]}, "conductivity_over_relaxation_time_by_axis_1e18_per_ohm_m_s": {"best conducting": {"300 K": [0.041, 0.41, 4.0, 36], "600 K": [0.036, 0.36, 3.6, 33], "900 K": [0.032, 0.31, 3.1, 28]}, "second": {"300 K": [0.013, 0.13, 1.2, 10], "600 K": [0.011, 0.11, 1.0, 8.7], "900 K": [0.0088, 0.088, 0.87, 7.5]}, "third": {"300 K": [0.0098, 0.098, 0.92, 5.6], "600 K": [0.007, 0.07, 0.67, 5.0], "900 K": [0.0055, 0.054, 0.53, 4.4]}}, "undoped_seebeck_coefficient_microvolt_per_K": {"900 K": -158}, "undoped_seebeck_coefficient_with_scattering_by_density_of_states_microvolt_per_K": {"900 K": -570}, "undoped_seebeck_coefficient_by_axis_microvolt_per_K": {"best conducting": {"900 K": null}, "second": {"900 K": -639}, "third": {"900 K": -125}}, "undoped_conductivity_over_relaxation_time_1e18_per_ohm_m_s": {"900 K": 3.4e-05}, "undoped_conductivity_over_relaxation_time_by_axis_1e18_per_ohm_m_s": {"best conducting": {"900 K": 6.2e-05}, "second": {"900 K": 2.2e-05}, "third": {"900 K": 1.9e-05}}, "undoped_carriers_of_each_sign_per_cm3": {"900 K": 970000000000000.0}, "fermi_level_below_the_valence_band_top_eV": {"300 K": [-0.12, -0.06, 0.01, 0.13], "600 K": [-0.29, -0.17, -0.05, 0.11], "900 K": [-0.5, -0.32, -0.14, 0.08]}, "conductivity_mass_in_electron_masses": {"300 K": [1.3, 1.3, 1.4, 1.6], "600 K": [1.6, 1.6, 1.6, 1.8], "900 K": [1.8, 1.9, 1.9, 2.1]}, "seebeck_mass_in_electron_masses": {"300 K": [2.4, 2.4, 2.4, 2.6], "600 K": [2.4, 2.4, 2.4, 2.3], "900 K": [2.3, 2.3, 2.3, 2.1]}, "highest_power_factor_over_relaxation_time_1e10_W_per_m_K2_s": {"300 K": 12, "600 K": 25, "900 K": 33}, "doping_at_that_power_factor_per_cm3": {"300 K": 4e+20, "600 K": 6e+20, "900 K": 7e+20}, "seebeck_coefficient_at_that_power_factor_microvolt_per_K": {"300 K": 131, "600 K": 163, "900 K": 180}, "gap_of_these_bands_eV": 2.03}, "ground_state": {"method": "r²SCAN", "program": "dft", "energy_above_hull_meV_per_atom": 0, "magnetic_order": "none"}, "notes_on_the_results": {"notes": ["The bands are r²SCAN's, corrected by a fit to HSE06's own levels at 39 k-points. Near the edges the fit misses a point that is left out of it by about 3 meV, on average.", "The bands have a gap of 2.03 eV, against a gap of 1.15 eV in r²SCAN with spin–orbit coupling.", "Within 0.3 eV of their top, the valence bands have maxima at a point near k = (0, 0.6, 0) (2 valleys). Here k is in the reciprocal axes of the conventional cell. Valleys with a barrier of under 15 meV between them count as one. Where two bands cross, the interpolation can make the crossing look like a valley.", "The sums count the calculated bands' states within 1.2 eV of the band edges, with BoltzTraP2's limit on the Fermi function's argument (fd._FD_XMAX) set to 60. For the second set, our script finds the mean squared velocity at each energy in bins of 0.005 meV, on up to eight randomly shifted k-meshes.", "BoltzTraP2 interpolated the bands from 735 k-points that symmetry leaves distinct, and misses further points near the edges by about 1 meV. The crystal's lattice planes lie up to 9.2 Å apart, so each k-point near a band edge was put on a line of 12 across the zone, at right angles to those planes. As a check, the sums were repeated with lines of half as many, and with a Fourier series that is smoother from one line to the next, each time with other random shifts. That changes the given tables of Seebeck coefficients and conductivities by 3% or less, with a coefficient's size taken as at least 86 μV/K and at most 500. Any that it changes by over 5%, or doesn't give, is null, as is an axis's coefficient wherever its conductivity is. So is any mass or power factor that rests on one, or itself changes by over 10%, or whose best doping isn't settled.", "The undoped values hang on the gap, and the coefficient above all on the assumption that electrons and holes have the same relaxation time. At 900 K they hold only for a perfect crystal, since a real one's defects can outnumber so few carriers. At 300 and 600 K so few carriers cross the gap that they aren't given."]}, "run_times": {"this_property": ["r²SCAN+SOC single point with band energies, 13 runs (16 atoms, 50 k-points): from 10 s (bands at 5 k-points) to 75 s (bands at 72 k-points) on 16 vCPUs, summing to 10 min.", "Gaussian-process model of a hybrid's correction to the bands, 3 runs: 1 s each on 4 vCPUs (AMD EPYC), summing to 3 s.", "HSE06+SOC single point with band energies, 4 runs (16 atoms, 25 k-points, light settings): from 93 s to 1.8 min (both of those: bands at 9 k-points) on 32 vCPUs (AMD EPYC), summing to 6.6 min.", "BoltzTraP2, band interpolation and Boltzmann transport, 3 runs (16 atoms, 11 bands): from 11 s to 17 s (both of those: 735 irreducible k-points) on 4 vCPUs (AMD EPYC), summing to 40 s.", "BoltzTraP2, band interpolation and search for valleys (16 atoms, 11 bands, 242 irreducible k-points): 3 s on 4 vCPUs (AMD EPYC).", "Together these used 6.3 vCPU-hours."]}}